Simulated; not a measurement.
{"fragment": "Ru(CH3)(CO)", "formula": "RuC2H3O", "face": "Ru(0001)", "about": "Part of a network of reactions for the thermal atomic layer deposition of Ru on itself. The slab was cut from the crystal at rev-vdW-DF2's lattice (a = 2.711, c = 4.276 Å), and is 6.4 Å thick, with its lowest 50% of atoms held. In rev-vdW-DF2's tests of this slab with Cl, CO and an adatom, a finer k-mesh than the energies' moved an energy of adsorption by up to 0.01 eV (0.5%), a wider cell (where the site was the same) by 0.01 eV (0.6%), and more held layers by 0.07 eV (3.3%), where the percentages are of those energies' mean size.", "method": "Plane-wave PAW DFT. rev-vdW-DF2 made the structures and vibrations, from starts that learned potentials proposed, and r²SCAN+rVV10, optB88-vdW and RPBE are single points on those structures. optB88-vdW is close kin to rev-vdW-DF2, so their agreement shows little, and RPBE has no dispersion, so it binds large fragments too weakly. A star marks what is adsorbed. Each fragment is alone in its cell on a clean face, where a film that grows is crowded and rough. Energies are electronic, with no zero-point energy unless they say so. The slab is Ru64, with its lowest 32 atoms held, in a cell of 1.02 nm² by 25 Å, with a dipole correction. Its k-mesh is 2×2 shifted for structures and 3×3 shifted for energies, which are extrapolated from a Gaussian smearing of 0.2 eV. Each energy had a search for lower electronic states. rev-vdW-DF2's also tested for a magnet, and the other methods have spin only where it found one. Free molecules and solids were relaxed in rev-vdW-DF2 too, in cells and meshes of their own, and each method has one cutoff for them and the slab. Atoms count as bonded within 1.22 times the sum of their covalent radii plus 0.1 Å, and hollows of different stacking aren't told apart. Wavenumbers are with the slab held still, so by the reduced mass the stretch of a bond to one of its atoms is too low, by up to about half where that atom is much the lighter.", "search": "The learned potential PET-MAD relaxed 112 starts, which were made by docking it at random sites. It then tried 64 changes to the lowest. Another learned potential relaxed 144 more starts. DFT relaxed 5 of the proposed structures.", "known_errors": ["Against 9 binding energies of H, O and small molecules on Ru, Rh and Ir, derived from measurements, the mean absolute error was 0.33 eV (29% of the mean size) in rev-vdW-DF2, 0.49 (43%) in r²SCAN+rVV10, 0.33 (29%) in optB88-vdW and 0.29 (25%) in RPBE. In rev-vdW-DF2, all of them were too strong. RPBE's error is mostly that of NH₃ and two alkanes, which it binds too weakly or not at all. In rev-vdW-DF2, 7 differences between them of over 0.2 eV (0.61 on average) were 25% off, and 100% had the right sign. So rev-vdW-DF2 missed our pass mark (0.2 eV and 25%, with differences under 50% off and 85% right in sign). Trends between faces are barely tested. No measured case had a halogen, a precursor or a large ligand, or was on Mo or a compound.", "In all 26 whole reactions that were checked against tabulated enthalpies (of metal halides, carbonyls and RuO₄), all four methods put the way from the gaseous precursor to the film too far uphill, by a mean 1.6 to 1.9 eV a molecule (47% to 57% of the mean size). Their spread doesn't show this error, and how it's shared among the steps is unknown.", "A random 75 early fragments were searched again, about three times as hard and from another seed. In rev-vdW-DF2 that found a state over 0.1 eV lower (3% of a mean formation energy) in 6 of them, by at most 0.8 eV. The larger ones among them had had about 50 to 65 starts on PET-MAD, where later ones have 112."], "first_starts_that_became_something_else_on_PET-MAD": {"Ru(CH3)* + CO*": 11}, "formation_energy_eV": {"reaction": "Ru(solid) + 2 CH4(g) + H2O(g) → Ru(CH3)(CO)* + 3.5 H2(g)", "rev-vdW-DF2": 2.24, "r²SCAN+rVV10": 2.36, "optB88-vdW": 2.1, "RPBE": 2.85, "range": "0.75 eV, 31% of their mean size (0.26 eV without RPBE)", "signs": "agree"}, "in_rev-vdW-DF2": {"bonded": "Ru to 3 Ru; C to 1 Ru", "bonds_to_the_slab_Å": {"Ru1–Ru(s)": [2.37, 2.38, 2.8], "C6–Ru(s)": [1.99]}, "own_bonds_Å": {"Ru1–C2": 2.05, "C2–H3": 1.11, "C2–H4": 1.1, "C2–H5": 1.1, "Ru1–C6": 2.07, "C6–O7": 1.19}, "bader_charge_e": -0.29, "bader_charges_e": {"Ru1": 0.34, "C2": -0.28, "H3": 0.02, "H4": 0.02, "H5": 0.02, "C6": 0.68, "O7": -1.09}, "work_function_eV": {"clean": 5.3, "with_it": 5.24}, "d_band_centre_of_the_bonded_atoms_when_clean_eV": -1.46, "largest_move_of_a_slab_atom_Å": 0.14, "wavenumbers_cm-1": "44 77 83 101 115 124 173 210 378 387 403 512 562 586 1110 1337 1359 1762 2883 2971 2984", "poses_and_their_eV_above_it_on_the_structures_mesh": [["Ru to 3 Ru; C to 1 Ru", 0.0], ["Ru to 3 Ru; C to 1 Ru", 0.04], ["Ru to 3 Ru; C to 3 Ru; O to 1 Ru", 0.09]], "structure_Å": "Ru1 0.00 0.00 1.90; C2 0.03 -1.54 3.26; H3 -0.87 -1.36 3.87; H4 0.95 -1.36 3.85; H5 0.03 -2.58 2.90; C6 -0.01 2.06 2.07; O7 -0.01 2.62 3.12; Ru(s) 1.46 -0.35 0.06; Ru(s) 0.00 2.13 0.08; Ru(s) -1.46 -0.35 0.06"}, "doubts": ["Some of these results are doubtful; see the notes after them."], "notes_on_the_results": {"doubts": ["In DFT 1 of its 5 starts didn't stay whole, and the lowest of those became Ru(CH3)* + CO*, so this minimum may be a high and short-lived one, whose energy is no guide to how strongly the face binds it."]}, "run_times": ["a search for a fragment's poses with the learned potential PET-MAD (71 atoms): 1,246 s on 16 vCPUs (Intel Xeon).", "relaxations with a learned potential, and not DFT (71 atoms): 30 s on one shared H100.", "rev-vdW-DF2 relaxation of a slab, 6 runs (64 to 71 atoms): 29 to 287 s each on 16 vCPUs (AMD EPYC, Intel Xeon).", "rev-vdW-DF2 single point on a slab, with a search for lower electronic states, 4 runs (64 to 71 atoms): 18 to 324 s each on 16 vCPUs (AMD EPYC).", "r²SCAN+rVV10 single point on a slab, with a search for lower electronic states, 2 runs (64 to 71 atoms): 115 to 532 s each on 16 vCPUs (AMD EPYC, Intel Xeon).", "optB88-vdW single point on a slab, with a search for lower electronic states, 2 runs (64 to 71 atoms): 35 to 69 s each on 16 vCPUs (AMD EPYC).", "RPBE single point on a slab, with a search for lower electronic states, 2 runs (64 to 71 atoms): 31 to 48 s each on 16 vCPUs (AMD EPYC, Intel Xeon).", "rev-vdW-DF2 force constants of an adsorbate by finite differences in the DFT code, 2 runs (71 atoms): 315 to 445 s each on 16 vCPUs (AMD EPYC)."]}